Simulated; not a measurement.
{"formula": "PtSb2", "space_group": "Pa-3", "property": "relaxed structure and ground state", "method": {"name": "HSEsol", "program": "dft", "in_general": "The crystal is relaxed with density functional theory in a plane-wave PAW code, using HSEsol, a hybrid of PBEsol with a quarter of exact exchange at short range, with spin. DFT starts from a learned potential's guess (PET-MAD or PET-OMat) where that lies near the starting structure, and from the starting structure too where the guess goes far. A few collinear magnetic orders are tried wherever a moment survives, and the relaxation keeps the starting symmetry unless such an order lowers it. All this is at 0 K, for perfectly ordered crystals, without zero-point energy, spin–orbit coupling, a Hubbard U or long-range dispersion forces. Here r²SCAN relaxes each crystal first and searches its magnetic orders. HSEsol then relaxes it again on a coarser k-mesh, and its energy is corrected to the usual mesh by the change that r²SCAN shows between the two. In HSE06, where we tested it, that leaves an error of about 2 meV per atom in an insulator, and up to 20 in a metal. Where both functionals give a crystal no moments and a gap of over 0.15 eV, and r²SCAN shows that the coarser mesh displaces its structure, that is corrected in the same way.", "caveats": ["HSEsol keeps HSE06's screening length, which HSE06's authors chose partly by its agreement with 13 solids' measured band gaps, and this crystal may have been among them."]}, "values": {"volume_Å3_per_atom": 21.99, "density_g_per_cm3": 11.04, "formation_energy_eV_per_atom": -0.638, "band_gap_eV": 0.12, "least_direct_gap_eV": 0.36, "magnetic_order": "none"}, "structure": {"cell": {"a": 6.414}, "sites": [["Pt", "4a", 0, 0, 0], ["Sb", "8c", 0.3753, 0.3753, 0.3753]], "relaxed_in": "HSEsol", "starting_structure": "a measured one from the Crystallography Open Database", "before_relaxation": {"space_group": "Pa-3", "cell": {"a": 6.442}, "sites": [["Pt", "4a", 0, 0, 0], ["Sb", "8c", 0.3753, 0.3753, 0.3753]]}}, "measured": ["Measured at an unlisted temperature: a = 6.442 Å (Zeitschrift für anorganische und allgemeine Chemie, 1994; COD 9012348). The relaxed volume is 1.3% smaller. In the measured cell, the relaxed fractional coordinates put every atom within 0.01 Å of its measured place."], "notes_on_the_results": {"notes": ["Relaxed PtSb₂: space group Pa-3, 12 atoms in the primitive cell, 21.99 Å³ per atom, 11.04 g/cm³", "Neighbours: Pt has 6 Sb at 2.66 Å [octahedron, angles 85 to 95°]. Sb has 3 Pt at 2.66 Å and 1 Sb at 2.77 Å.", "Formation energy: −0.638 eV per atom, from fcc Pt (space group Fm-3m, ferromagnetic in the lowest state that our search found in HSEsol, unlike the real metal) and rhombohedral Sb (space group R-3m).", "Magnetism: no moments. No lower state with moments came from a search in r²SCAN, or from a start with high spins in HSEsol.", "r²SCAN had relaxed the crystal to 22.93 Å³ per atom.", "Band gap (HSEsol): 0.12 eV, indirect, from a point near k = (0.22, 0, 0) to Γ. At their nearest, the two edges' k-points lie 0.22 Å⁻¹ apart. The least direct gap is 0.36 eV, at a point near k = (0.2, 0, 0). On this structure r²SCAN's gap is 0.06 eV, and its least direct gap is 0.25 eV. Here k is in the reciprocal axes of the conventional cell."]}, "run_times": {"this_calculation": ["r²SCAN single point, 7 runs (12 atoms): from 5 s (128 k-points, light settings) to 55 s (128 k-points, spin-polarised, light settings) on 4 vCPUs (Intel Xeon), summing to 2.3 min.", "r²SCAN relaxation, 2 runs (12 atoms, 4 steps): 36 s (128 k-points) and 38 s (5×5×5 k-mesh) on 4 vCPUs (Intel Xeon).", "HSEsol single point, 3 runs (12 atoms, 54 k-points): from 46 s to 2.0 min (spin-polarised) on 16 vCPUs (Intel Xeon), summing to 4.4 min.", "HSEsol relaxation (12 atoms, 54 k-points, 6 steps): 3.5 min on 16 vCPUs (Intel Xeon).", "r²SCAN single point with band energies, 4 runs (12 atoms, 5×5×5 k-mesh): from 9 s (bands at 7 k-points) to 14 s (bands at 36 k-points) on 4 vCPUs (Intel Xeon), summing to 45 s.", "HSEsol single point with band energies, 3 runs (12 atoms, 54 k-points): from 57 s (bands at 3 k-points) to 5.7 min (bands at 7 k-points) on 16 vCPUs (Intel Xeon), summing to 8.2 min.", "Together these used 4.6 vCPU-hours."]}}